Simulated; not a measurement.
{"formula": "LiAsF6·3H2O", "space_group": "P6_3mc", "property": "relaxed structure and formation energy", "method": {"name": "r²SCAN+rVV10", "program": "dft", "known_error": "On molecular and organic crystals with hydrogen in our tests, none with a Hubbard U, it put 14 formation energies 0.1 eV per atom below their measured enthalpies, and made volumes 5% too small, on average. Its competing phases and elements may have used one too. Put on one zero, their energies agreed within 0.13 meV per atom in nine of ten, but about one magnetic run in fifty ended in another state."}, "notes": ["A learned potential took the relaxation's first steps, and DFT finished it. No distortion of lower symmetry was looked for, except any that an order of spins or orbitals brings, so the crystal may be unstable against one.", "The hull is built from a list of measured and predicted phases of these elements, in the same method. Most of those were relaxed by a learned potential and then loosely by DFT, which in a few left the potential's cell as it was.", "The formation energy leaves out zero-point energy, which matters with so much hydrogen.", "A label such as F1 counts that element's sites, in the structure's order.", "Our list of phases has no other structure of this formula, so none was compared.", "The gap in r²SCAN+rVV10 is typically 20 to 30% too narrow, by our tests."], "values": {"formation_energy_eV_per_atom": -1.809, "energy_above_hull_meV_per_atom": 0, "cohesive_energy_eV_per_atom": 3.72, "band_gap_eV": 4.8, "gap_is_direct": false, "least_direct_gap_eV": 4.82, "density_g_per_cm3": 2.65, "volume_Å3_per_atom": 9.2, "magnetic_order": "none", "dimensions_of_bonding": 1, "is_polar": true, "nearest_neighbours_Å": {"H–O": 0.97, "As–F": 1.74, "Li–O": 2.07}, "neighbours": {"Li": "6 O at 2.07 Å [LiO₆ octahedron, angles 84 to 96°]", "H": "1 O at 0.97 Å, facing 1 F at 2.12 Å (O–H···F 137°)", "As": "6 F (3 at 1.74 and 3 at 1.75 Å) [AsF₆ octahedron]", "O": "2 H at 0.97 Å (105° apart) and 2 Li at 2.07 Å (Li–O–Li 79°)", "F1": "1 As at 1.74 Å", "F2": "1 As at 1.75 Å"}, "shortest_distances_of_other_pairs_Å": {"Li–Li": 2.64}, "lowest_mixture_of_other_formulas": [{"formula": "LiAsF6·H2O", "space_group": "Imma", "share_of_atoms": 0.647, "formation_energy_eV_per_atom": -2.207, "structure_is_from": "the Materials Project"}, {"formula": "H2O", "space_group": "R-3", "share_of_atoms": 0.353, "formation_energy_eV_per_atom": -1.067, "structure_is_from": "the Materials Project"}], "energy_above_that_mixture_meV_per_atom": -4}, "structure": {"cell": {"a": 8.269, "c": 5.285}, "sites": [["Li", "2a", 0, 0, -0.0043], ["H", "12d", 0.0597, 0.3049, 0.2399], ["As", "2b", "1/3", "2/3", 0.8844], ["O", "6c", 0.1115, 0.8885, 0.2461], ["F", "6c", 0.2338, 0.7662, 0.6971], ["F", "6c", 0.4328, 0.5672, 0.076]], "relaxed_in": "r²SCAN+rVV10", "before_relaxation": {"source": "a calculated one from the Materials Project", "space_group": "P6_3mc", "cell": {"a": 8.543, "c": 5.593}, "sites": [["Li", "2a", 0, 0, 0], ["H", "12d", 0.0594, 0.3003, 0.2448], ["As", "2b", "1/3", "2/3", 0.8739], ["O", "6c", 0.1101, 0.8899, 0.2505], ["F", "6c", 0.2349, 0.7651, 0.6927], ["F", "6c", 0.4315, 0.5685, 0.0581]]}}, "notes_on_the_results": {"notes": ["Through its 6 O, Li shares faces with 2 Li. Through its 6 F, As shares no corner.", "The strongest bonds, judged by their lengths, form chains and separate AsF₆ groups, and the shortest contact between those is H–F at 2.12 Å. Between atoms other than H it is O–F at 2.90 Å.", "The formation energy is relative to bcc Li, H₂ molecules, grey As, O₂ molecules and F₂ molecules.", "The relaxed crystal is itself among the listed phases, one from the Materials Project, and the Materials Project or the COD lists a sample in its space group.", "No moments survive from a start with parallel spins.", "The band gap is indirect, from K to Γ. The least direct gap lies at Γ."]}, "run_times": {"relaxation_and_ground_state": ["The learned potential PET-MAD, first guess at the structure, which DFT may not use (34 atoms): 13 s on 4 vCPUs (AMD EPYC).", "r²SCAN+rVV10 single point (34 atoms, 45 k-points, spin-polarised): 11 s on 16 vCPUs (AMD EPYC).", "r²SCAN+rVV10 relaxation, 2 runs (34 atoms): 12 s (175 k-points, 2 steps) and 15 s (45 k-points, 8 steps) on 16 vCPUs (AMD EPYC).", "r²SCAN+rVV10 single point with band energies, 2 runs (34 atoms, 45 k-points): 10 s (bands at 12 k-points) and 15 s (bands at 45 k-points) on 16 vCPUs (AMD EPYC).", "Together these used 18 vCPU-minutes."]}}